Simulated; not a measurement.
{"formula": "NaTiVTe4", "space_group": "P1", "property": "magnetic moments under pressure", "method": {"name": "r²SCAN+rVV10, from cells of slightly less and more volume with the shape and atoms relaxed, at 0 K", "program": "dft", "known_error": "In our tests of r²SCAN on three strongly magnetic metals, the net moment's fall with pressure was within 12% of the measured one in two of them, but three times too small in YFe₂, and in 29 crystals whose d ln m/d ln V was 1 or more, another meta-GGA found no magnetic order in half, and typically differed by a factor of two in the rest."}, "notes": ["The values leave out spin–orbit coupling.", "The remaining notes are on the crystal's structure and ground state.", "r²SCAN+rVV10 can give a metal moments that are too large, or that the real one lacks, and can choose the wrong order."], "caution": "The crystal's structure or ground state is in some doubt; see the notes after the results.", "structure": {"cell": {"a": 6.612, "b": 7.681, "c": 8.169, "alpha": 76.36, "beta": 82.4, "gamma": 90}, "sites": [["Na", "1a", 0, 0, 0], ["Na", "1a", 0.0119, 0.4859, 0.0017], ["Ti", "1a", 0.4058, 0.6193, 0.4983], ["Ti", "1a", 0.4152, 0.1185, 0.4971], ["V", "1a", 0.8671, 0.391, 0.4966], ["V", "1a", 0.8671, 0.8476, 0.4969], ["Te", "1a", 0.0769, 0.1657, 0.3105], ["Te", "1a", 0.0929, 0.6722, 0.2871], ["Te", "1a", 0.1843, 0.8185, 0.6975], ["Te", "1a", 0.185, 0.3193, 0.696], ["Te", "1a", 0.584, 0.4255, 0.2749], ["Te", "1a", 0.5837, 0.9242, 0.2745], ["Te", "1a", 0.678, 0.5613, 0.7274], ["Te", "1a", 0.6943, 0.0657, 0.7101]], "relaxed_in": "r²SCAN+rVV10", "starting_structure": "a calculated one, made by putting other elements into a structure from the Materials Project or the Crystallography Open Database and relaxing it with the learned potential PET-OMat"}, "values": {"log_moment_slope_with_log_volume": 0.05, "hydrostatic_bulk_modulus_GPa": 28.7}, "ground_state": {"method": "r²SCAN+rVV10", "program": "dft", "energy_above_hull_meV_per_atom": 25, "magnetic_order": "ferromagnetic", "kind_of_order_is_decided_in_this_method": false}, "notes_on_the_results": {"notes": ["With 2% less and more volume (steps of 0.02 in ln V), and the shape and atoms relaxed, in the same magnetic order, the pressure changes by +0.61 and −0.54 GPa, which is a bulk modulus of 28.7 GPa. Each 1% of volume changes a by 0.24%, b by 0.25% and c by 0.47%, and the angles too.", "The integral of the spin density's size, which is 0.46 μB per atom, changes by −0.14% when squeezed and by +0.06% when stretched, so d ln m/d ln V is 0.05. The net moment changes by +0.021 and −0.024 μB per formula unit.", "The remaining notes are on the crystal's structure and ground state.", "The crystal's relaxation began in space group Cm with 7 atoms in the primitive cell, and didn't keep that symmetry.", "Started from a learned potential's guess instead, DFT relaxes the crystal into another form, with space group Cm and 27.87 Å³ per atom, which is 13 meV per atom lower, and which the energy above the hull doesn't count.", "The magnetic order is undecided, since an order that lay near or below parallel spins in rougher runs has no final run on this structure."]}, "run_times": {"this_property": ["r²SCAN+rVV10 relaxation in a fixed cell, 11 runs (28 atoms, 112 k-points, spin-polarised): from 5.9 min to 25 min (both of those: 5 steps) on 16 vCPUs, summing to 2.6 h."]}}